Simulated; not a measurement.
{"title": "SiH₂Cl* + H* → SiH₂* + HCl(g), at two neighbouring atoms of a step's edge (Si–SiH₂Cl and Si–H) on otherwise H-covered 4H-SiC(000-1) with bilayer steps", "sort": "elimination from an adsorbed fragment", "process": "epitaxy on 4H-SiC from the vapour, or its doping, pretreatment or contamination", "equation": "SiH₂Cl* + H* → SiH₂* + HCl(g)", "surface": "H-covered 4H-SiC(000-1) with bilayer steps: the face that ends in C, with a strip of the top bilayer, four zigzag chains wide, that runs along ⟨11-20⟩ and repeats every eight. The slab is two atomic layers thinner between the strips. The site is at the edge that ends in atoms with one dangling bond each. At the other edge, a top atom of Si is bonded to the lower terrace, and one of C bears two H. The terraces are far narrower than an off-axis wafer's, and only one of the polytype's two sorts of bilayer is on top. Each dangling bond bears H, except at the reacting site. The site is two neighbouring atoms of a step's edge (Si and Si), of which the first bears SiH₂Cl and the second H. In the equation, * marks a group on the surface.", "series": [{"series": "elimination from an adsorbed fragment, as the face changes (reaction: SiH₂Cl* + H* → SiH₂* + HCl(g); crystal: 4H-SiC; cover of the other sites: H)", "what_changes": "the face", "here": "(000-1) with bilayer steps, at two neighbouring atoms of a step's edge (Si–SiH₂Cl and Si–H)"}, {"series": "elimination from an adsorbed fragment, as the reaction changes (crystal: 4H-SiC; face: (000-1) with bilayer steps; cover of the other sites: H; site: two neighbouring atoms of a step's edge)", "what_changes": "the reaction", "here": "SiH₂Cl* + H* → SiH₂* + HCl(g), at two neighbouring atoms of a step's edge (Si–SiH₂Cl and Si–H)"}, {"series": "elimination from an adsorbed fragment, as the site changes (reaction: SiH₂Cl* + H* → SiH₂* + HCl(g); crystal: 4H-SiC; face: (000-1) with bilayer steps; cover of the other sites: H)", "what_changes": "the site", "here": "at two neighbouring atoms of a step's edge (Si–SiH₂Cl and Si–H)"}], "method": {"slab": "The slab has 6 atomic layers, and was built at the bulk's r²SCAN+rVV10 lattice constants. Its lowest two layers are held, as is the underside's ending of H. The top's reconstruction and cover were chosen, and weren't tested against others. For this record DFT relaxed all but the 96 held atoms of the slab's 235 (Si₈₁C₈₀H₇₃Cl), in a periodic cell of 12.30 by 21.30 Å at 90° (2.62 nm²) that is 22.5 Å high.", "dft": "Plane-wave PAW DFT in our DFT code, with a cutoff of 510 eV (around which the plane waves fade out), the single k-point (0.25, 0.25), Gaussian smearing of 0.02 eV and a dipole correction. Each gas is one molecule in a box, at the same cutoff. Structures were converged on r²SCAN+rVV10's own forces, to 0.03 eV/Å unless a doubt says otherwise, by our optimiser, in which a learned potential only chooses the next point. Each energy is then a single point with a search for lower electronic states, magnetic ones included. The values in HSE06-D3(BJ), rev-vdW-DF2, RPBE and ωB97M-V are such single points on r²SCAN+rVV10's structures, and not those methods' own minima or saddles. RPBE has no dispersion term, so can put a state that dispersion binds, as it does a large adsorbed molecule, far too high.", "search": "Paths were searched with the potential PET-MAD (PET-MAD-S 1.6, learned from r²SCAN without spin), with D3(BJ) added. From 2 choices of reacting atoms it relaxed 95 poses with the bonds half made, tried to climb from 2 of them to saddles, and drove the bonds from 10 other starts, and found 11 paths, repeats included. The choices were of these sorts: the group's Cl leaves with the other site's H; the group's Cl leaves with the other site's H, and its Si atom bonds to that site. 2 of the lowest paths were then tried in DFT. The record gives one that runs downhill from the gas if there is one, and otherwise the lowest, preferring those without side reactions. Each saddle has a negative curvature in DFT, and was followed down on both sides. A lower path, or another reaction altogether, may exist.", "clusters": "A value “on a cluster” is the slab's in ωB97M-V, plus the named method's less ωB97M-V's on C5H17ClSi4, which is cut from each structure around the reacting atoms, with H on its 11 cut bonds. A gas is its own cluster. Those runs are our DFT code's, all-electron and scalar-relativistic, with the functionals in x2c-TZVPPall with added diffuse functions, and with no counterpoise correction. CCSD(T) is on restricted Hartree–Fock orbitals, with a frozen core and frozen natural orbitals, in x2c-TZVPPall, and MP2 adds the step to x2c-QZVPPall with diffuse functions, without extrapolating. Whatever the cluster leaves out, such as most of a molecule's binding by dispersion, stays the hybrid's. As a test of the cut, the change from r²SCAN+rVV10 to ωB97M-V in the barrier differs by 0.01 eV between cluster and slab, or 0% of that value.", "zero_point_terms": "They are harmonic, from the vibrations of 12 atoms at and around the reacting bonds, with all the others held. Each is for r²SCAN+rVV10's own states, and needn't suit a method whose value is between others."}, "known_errors": ["This sort of step hasn't been checked against measurements. Where 17 of our saddles' energies from the gas were set against experiments, mostly for small molecules on silicon and metals, r²SCAN+rVV10 was off by 0.38 eV on average (70% of their mean size), and too low in 16. On the same structures the error was 0.30 eV (55%) in rev-vdW-DF2, 0.28 eV (51%) in RPBE.", "In 94 random steps of this kind, a second search with two to four times the tries found a path more than 0.1 eV lower, or one with no barrier, in 6, where barriers averaged 1.0 eV. Six slower ones hadn't ended, and neither search can find a mechanism that wasn't among its routes.", "On our structures, mostly of non-metals, VASP's single points repeated 133 of r²SCAN+rVV10's barriers to 0.008 eV on average (1% of their mean size), and 159 reaction energies to 0.012 eV (1%). A finer k-mesh moved such values by under 0.01 eV on average (under 1%), and by 0.17 eV at most.", "Energies are electronic ones, extrapolated to no smearing, with no zero-point, thermal or entropy terms and no spin–orbit coupling. They hold for this slab and coverage, and the slab's size wasn't varied for this case."], "reacting_bonds": {"site_and_mechanism": "the group's Cl leaves with the other site's H, and its Si atom bonds to that site", "bonds_to_form": ["Cl233–H231", "Si232–Si18"], "bonds_to_break": ["Si232–Cl233", "Si18–H231"]}, "outcome": "One saddle was found on the path.", "values": [{"quantity": "barrier", "definition": "The energy of the saddle less that of the surface before the step. The path itself starts 0.10 eV above the latter, and no barrier between those two was calculated.", "eV": {"r²SCAN+rVV10": 2.59, "CCSD(T) on a cluster": 2.96, "HSE06-D3(BJ)": 2.61, "rev-vdW-DF2": 2.42, "RPBE": 2.48, "ωB97M-V": 2.94}, "agreement": "The slab's 4 methods with dispersion span 0.52 eV, or 20% of r²SCAN+rVV10's value.", "zero_point_term_to_add_eV": {"r²SCAN+rVV10": -0.13}}, {"quantity": "reverse barrier", "definition": "The energy of the saddle less that of the path's end.", "eV": {"r²SCAN+rVV10": 0.43, "CCSD(T) on a cluster": 0.72, "HSE06-D3(BJ)": 0.52, "rev-vdW-DF2": 0.42, "RPBE": 0.58, "ωB97M-V": 0.64}, "agreement": "The slab's 4 methods with dispersion span 0.22 eV, or 51% of r²SCAN+rVV10's value.", "zero_point_term_to_add_eV": {"r²SCAN+rVV10": -0.06}}, {"quantity": "reaction energy", "definition": "The energy of the products apart less that of the surface before the step. It's negative where the step releases energy. The surface after was relaxed from this path's end, and may not be in its lowest form.", "eV": {"r²SCAN+rVV10": 2.43, "CCSD(T) on a cluster": 2.48, "HSE06-D3(BJ)": 2.4, "rev-vdW-DF2": 2.26, "RPBE": 1.88, "ωB97M-V": 2.55}, "agreement": "The slab's 4 methods with dispersion agree on the sign, and span 0.29 eV, or 12% of r²SCAN+rVV10's value. RPBE, without dispersion, has the same sign as r²SCAN+rVV10.", "zero_point_term_to_add_eV": {"r²SCAN+rVV10": -0.1}}, {"quantity": "reaction energy before anything leaves", "definition": "The energy of the path's end less that of the surface before the step.", "eV": {"r²SCAN+rVV10": 2.17, "CCSD(T) on a cluster": 2.24, "HSE06-D3(BJ)": 2.09, "rev-vdW-DF2": 2.0, "RPBE": 1.9, "ωB97M-V": 2.3}, "agreement": "The slab's 4 methods with dispersion agree on the sign, and span 0.30 eV, or 14% of r²SCAN+rVV10's value. RPBE, without dispersion, has the same sign as r²SCAN+rVV10.", "zero_point_term_to_add_eV": {"r²SCAN+rVV10": -0.07}}, {"quantity": "desorption energy of what leaves", "definition": "The energy of the products apart less that of the path's end. It includes the surface's relaxation afterwards, and no barrier to it was searched for.", "eV": {"r²SCAN+rVV10": 0.26, "CCSD(T) on a cluster": 0.24, "HSE06-D3(BJ)": 0.31, "rev-vdW-DF2": 0.26, "RPBE": -0.02, "ωB97M-V": 0.24}, "agreement": "The slab's 4 methods with dispersion agree on the sign, and span 0.07 eV, or 27% of r²SCAN+rVV10's value.", "zero_point_term_to_add_eV": {"r²SCAN+rVV10": -0.03}}], "rate_constants": {"about": "log₁₀ of rates in s⁻¹ over one saddle at one site, by harmonic transition-state theory. Each takes its method's energies, and r²SCAN+rVV10's quantum vibrations of the atoms that the zero-point terms cover, with those under 50 cm⁻¹ raised to that. The spread is that of the methods with dispersion. It isn't the whole error, since tunnelling, other paths, anharmonic motion and the other atoms' entropy are left out. None is given where a barrier is too low for the theory, or from a molecule that the method binds by under 3kT. They haven't been checked against measurements, and aren't rates of growth or etching.", "tables": [{"of": "From the surface before the step over the saddle.", "rates": [{"celsius": 1100, "log10_per_second": {"r²SCAN+rVV10": 4.3, "CCSD(T) on a cluster": 2.9, "HSE06-D3(BJ)": 4.2, "rev-vdW-DF2": 4.9, "RPBE": 4.7, "ωB97M-V": 3.0}, "spread_in_decades": 2.0}, {"celsius": 1350, "log10_per_second": {"r²SCAN+rVV10": 5.7, "CCSD(T) on a cluster": 4.6, "HSE06-D3(BJ)": 5.7, "rev-vdW-DF2": 6.3, "RPBE": 6.1, "ωB97M-V": 4.6}, "spread_in_decades": 1.7}, {"celsius": 1600, "log10_per_second": {"r²SCAN+rVV10": 6.8, "CCSD(T) on a cluster": 5.8, "HSE06-D3(BJ)": 6.7, "rev-vdW-DF2": 7.2, "RPBE": 7.1, "ωB97M-V": 5.8}, "spread_in_decades": 1.4}]}]}, "states": {"about": "All of these are r²SCAN+rVV10's, unless a key names another method. An atom's number is its place in the cell, and a bonded neighbour is any atom within about 1.3 times the sum of the covalent radii, which at a saddle can be a mere contact. Energies count from the surface before the step, with any arriving gas far away. An imaginary wavenumber is from DFT's curvature along a direction that the optimiser's model gave, so its size is a lower limit. Stiff vibrations are the harmonic ones above 1300 cm⁻¹, of the atoms around the reacting bonds alone. Bader's charges are left out where their basins were doubtful, and on a slab with covalent bonds between like atoms, where their signs can mislead. Löwdin's are on another scale, and are too positive by the electrons that their orbitals miss, as their mean shows. A slab's gap and edges are those of the whole thin slab at its k-points, surface states and underside included, so they aren't the material's own. Those points omit Γ, so they can overstate even the slab's gap, and serve only to compare states. Where a molecule has no bound empty level, its LUMO is a state of its box. The dipole is the whole cell's, and is positive where its positive end is on top.", "in_order": [{"state": "the surface before the step", "is": "a minimum", "energy_eV": 0.0, "lengths_Å": {"Cl233–H231": 4.13, "Si232–Si18": 3.91, "Si232–Cl233": 2.09, "Si18–H231": 1.5}, "stiff_vibrations_per_cm": [2146, 2198, 2204, 3010, 3014], "bonded_neighbours_Å": {"Si18": "H231 1.50, C1 1.86, C2 1.87, C46 1.88", "H231": "Si18 1.50", "Si232": "H234 1.49, H235 1.49, Cl233 2.09, Si19 2.39", "Cl233": "Si232 2.09"}, "loewdin_charges_e": {"Si18": 0.99, "H231": -0.14, "Si232": 0.54, "Cl233": -0.29, "mean of all atoms": 0.04}, "gap_eV": {"r²SCAN+rVV10": 3.28, "HSE06-D3(BJ)": 3.88}, "band_edges_from_the_vacuum_eV": {"r²SCAN+rVV10": {"highest_filled": -4.79, "lowest_empty": -1.51}, "HSE06-D3(BJ)": {"highest_filled": -5.19, "lowest_empty": -1.31}}, "dipole_e_Å": 2.13}, {"state": "the path's start", "is": "a minimum", "energy_eV": 0.1, "lengths_Å": {"Cl233–H231": 2.95, "Si232–Si18": 4.03, "Si232–Cl233": 2.09, "Si18–H231": 1.49}}, {"state": "the saddle", "is": "a saddle", "energy_eV": 2.59, "lengths_Å": {"Cl233–H231": 1.72, "Si232–Si18": 2.72, "Si232–Cl233": 3.07, "Si18–H231": 1.97}, "angles_deg": {"Si232–Cl233–H231": 30, "Si18–H231–Cl233": 145, "Cl233–Si232–Si18": 75, "H231–Si18–Si232": 41}, "imaginary_wavenumber_per_cm": 759, "stiff_vibrations_per_cm": [2177, 2198, 3021, 3023], "bonded_neighbours_Å": {"Si18": "C2 1.85, C1 1.86, C46 1.87, Si232 2.72", "H231": "Si232 1.79", "Si232": "H234 1.49, H235 1.49, H231 1.79, Si19 2.36, Si18 2.72", "Cl233": "none"}, "loewdin_charges_e": {"Si18": 1.02, "H231": 0.07, "Si232": 0.38, "Cl233": -0.52, "mean of all atoms": 0.04}, "gap_eV": {"r²SCAN+rVV10": 2.85, "HSE06-D3(BJ)": 3.5}, "dipole_e_Å": 2.0}, {"state": "the path's end", "is": "a minimum", "energy_eV": 2.17, "lengths_Å": {"Cl233–H231": 1.3, "Si232–Si18": 2.4, "Si232–Cl233": 3.93, "Si18–H231": 4.03}, "stiff_vibrations_per_cm": [2013, 2145, 2675, 3012, 3017], "bonded_neighbours_Å": {"Si18": "C2 1.88, C1 1.88, C46 1.89, Si232 2.40", "H231": "Cl233 1.30", "Si232": "H235 1.50, H234 1.52, Si18 2.40, Si19 2.41", "Cl233": "H231 1.30"}, "loewdin_charges_e": {"Si18": 0.86, "H231": 0.25, "Si232": 0.15, "Cl233": -0.21, "mean of all atoms": 0.04}, "gap_eV": {"r²SCAN+rVV10": 3.27, "HSE06-D3(BJ)": 3.88}, "dipole_e_Å": 2.27}, {"state": "the surface after the step", "is": "a minimum", "lengths_Å": {"Si232–Si18": 2.41}, "stiff_vibrations_per_cm": [2110, 2139, 3009, 3017], "bonded_neighbours_Å": {"Si18": "C2 1.87, C1 1.89, C46 1.90, Si232 2.41", "Si232": "H235 1.50, H234 1.50, Si18 2.41, Si19 2.41"}, "loewdin_charges_e": {"Si18": 0.85, "Si232": 0.16, "mean of all atoms": 0.04}, "gap_eV": {"r²SCAN+rVV10": 3.28, "HSE06-D3(BJ)": 3.88}, "band_edges_from_the_vacuum_eV": {"r²SCAN+rVV10": {"highest_filled": -4.62, "lowest_empty": -1.34}, "HSE06-D3(BJ)": {"highest_filled": -5.02, "lowest_empty": -1.14}}, "dipole_e_Å": 2.37}, {"state": "the leaving gas", "is": "a molecule of HCl", "lengths_Å": {"Cl233–H231": 1.28}, "stiff_vibrations_per_cm": [2972], "bonded_neighbours_Å": {"H231": "Cl233 1.28", "Cl233": "H231 1.28"}, "loewdin_charges_e": {"H231": 0.28, "Cl233": -0.19, "mean of all atoms": 0.05}, "homo_lumo_gap_eV": {"r²SCAN+rVV10": 7.77, "HSE06-D3(BJ)": 8.29}}]}, "structures": {"about": "Positions in Å of the reacting groups and the atoms that hold them, with the vacuum along +z. The slab is periodic in its plane, so two bonded atoms may be printed a cell apart. The minima and saddles are r²SCAN+rVV10's.", "the path's start": "C1 1.53 9.74 13.12; C2 4.60 9.74 13.12; Si18 3.06 8.87 12.51; Si19 6.14 8.86 12.54; C46 3.07 8.88 10.63; H231 3.06 7.48 13.03; Si232 6.29 6.95 13.98; Cl233 4.89 5.41 14.07; H234 7.59 6.24 13.96; H235 6.19 7.62 15.31", "the saddle": "C1 1.56 9.67 13.14; C2 4.62 9.89 13.12; Si18 3.15 8.93 12.52; Si19 6.10 8.90 12.53; C46 3.09 8.86 10.66; H231 3.14 7.15 13.38; Si232 4.92 7.19 13.63; Cl233 2.15 5.95 14.11; H234 5.15 5.72 13.61; H235 4.84 7.64 15.05", "the path's end": "C1 1.56 9.69 13.14; C2 4.61 9.92 13.11; Si18 3.15 8.89 12.54; Si19 6.07 8.89 12.54; C46 3.09 8.87 10.65; H231 3.00 5.12 13.96; Si232 4.61 7.29 13.58; Cl233 1.85 4.56 14.20; H234 4.59 5.77 13.63; H235 4.60 7.68 15.02"}, "run_times": ["relaxations with the learned potential PET-MAD and D3(BJ) (235 atoms): 95 s on 8 vCPUs (AMD EPYC).", "search for the step's paths with the learned potential PET-MAD and D3(BJ) (235 atoms): 1,602 s on 16 vCPUs (AMD EPYC).", "r²SCAN+rVV10 relaxation in our DFT code, with the learned potential PET-MAD choosing the steps, 2 runs (233 to 235 atoms): 76 to 120 s each on 16 vCPUs (AMD EPYC, Intel Xeon).", "r²SCAN+rVV10 single point in our DFT code, with a search for lower electronic states, 6 runs (233 to 235 atoms): 155 to 337 s each on 16 vCPUs (AMD EPYC, Intel Xeon).", "r²SCAN+rVV10 search for saddles and their ends in our DFT code, with the learned potential PET-MAD choosing the steps (235 atoms): 1,679 s on 16 vCPUs (AMD EPYC).", "r²SCAN+rVV10 relaxation of a molecule in our DFT code, with the learned potential PET-MAD choosing the steps (2 atoms): 71 s on 8 vCPUs (Intel Xeon).", "r²SCAN+rVV10 single point of a molecule in our DFT code, with a search for lower electronic states (2 atoms): 58 s on 8 vCPUs (Intel Xeon).", "rev-vdW-DF2 single point of a molecule in our DFT code, with a search for lower electronic states (2 atoms): 24 s on 8 vCPUs (AMD EPYC 9755).", "RPBE single point of a molecule in our DFT code, with a search for lower electronic states (2 atoms): 12 s on 8 vCPUs (AMD EPYC 9755).", "HSE06-D3(BJ) single point of a molecule in our DFT code, with a search for lower electronic states (2 atoms): 20 s on 8 vCPUs (AMD EPYC 9755).", "ωB97M-V single point of a molecule in our DFT code, with a search for lower electronic states (2 atoms): 76 s on 8 vCPUs (AMD EPYC 9755).", "rev-vdW-DF2 single point in our DFT code, with a search for lower electronic states (235 atoms): 255 s on 16 vCPUs (Intel Xeon).", "RPBE single point in our DFT code, with a search for lower electronic states (235 atoms): 162 s on 16 vCPUs (AMD EPYC 9755).", "HSE06-D3(BJ) single point in our DFT code, with a search for lower electronic states (235 atoms): 1,274 s on 16 vCPUs (Intel Xeon).", "a run of our DFT code that needed more memory, 2 runs (233 to 235 atoms): 1,606 to 1,643 s each on 16 vCPUs (Intel Xeon).", "ωB97M-V single point in our DFT code, with a search for lower electronic states (235 atoms): 2,205 s on 32 vCPUs (AMD EPYC).", "rev-vdW-DF2 single points on 3 structures in our DFT code, with a search for lower electronic states (235 atoms): 464 s on 16 vCPUs (Intel Xeon).", "RPBE single points on 3 structures in our DFT code, with a search for lower electronic states (235 atoms): 293 s on 16 vCPUs (Intel Xeon).", "HSE06-D3(BJ) single points on 3 structures in our DFT code, with a search for lower electronic states (235 atoms): 2,250 s on 16 vCPUs (AMD EPYC).", "ωB97M-V single points on 3 structures in our DFT code, with a search for lower electronic states (235 atoms): 7,428 s on 32 vCPUs (AMD EPYC).", "r²SCAN+rVV10 force constants by finite differences in our DFT code, 4 runs (233 to 235 atoms): 1,164 to 1,587 s each on 16 vCPUs (AMD EPYC, Intel Xeon).", "r²SCAN+rVV10 force constants by finite differences in our DFT code (2 atoms): 65 s on 8 vCPUs (AMD EPYC 9755).", "single points of a molecule or a capped cluster in HSE06-D3(BJ), ωB97M-V, r²SCAN+rVV10, in a triple-zeta basis, in our DFT code, 5 runs (2 to 27 atoms): 3 to 39 s each on 8 vCPUs (Intel Xeon).", "CCSD(T) of a molecule or a capped cluster in a triple-zeta basis, with MP2 in a quadruple-zeta one, in our DFT code, 3 runs (27 atoms): 146 to 261 s each on 32 vCPUs (AMD EPYC, AMD EPYC 9755, Intel Xeon).", "CCSD(T) of a molecule or a capped cluster in a triple-zeta basis, with MP2 in a quadruple-zeta one, in our DFT code (25 atoms): 933 s on 16 vCPUs (Intel Xeon).", "CCSD(T) of a molecule or a capped cluster in a triple-zeta basis, with MP2 in a quadruple-zeta one, in our DFT code (2 atoms): 4 s on 8 vCPUs (Intel Xeon)."]}